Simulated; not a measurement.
{"formula": "RuGa", "space_group": "Pm-3m", "property": "relaxed structure and ground state", "method": {"name": "PBE", "program": "VASP 6.6.1", "in_general": "The crystal is relaxed with density functional theory in VASP, a plane-wave PAW code, using PBE, a GGA functional, with spin. DFT starts from a learned potential's guess (PET-MAD or PET-OMat) where that lies near the starting structure, and from the starting structure too where the guess goes far. A few collinear magnetic orders are tried wherever a moment survives, and the relaxation keeps the starting symmetry unless such an order lowers it. All this is at 0 K, for perfectly ordered crystals, without zero-point energy, spin–orbit coupling, a Hubbard U or long-range dispersion forces. VASP gives the energies, forces and stresses, and our own optimiser moves the atoms and the cell, with the stress corrected for the finite cutoff."}, "structure": {"cell": {"a": 3.029}, "sites": [["Ru", "1a", 0, 0, 0], ["Ga", "1b", 0.5, 0.5, 0.5]], "relaxed_in": "PBE", "starting_structure": "a measured one from the Crystallography Open Database", "before_relaxation": {"space_group": "Pm-3m", "cell": {"a": 3.01}, "sites": [["Ru", "1a", 0, 0, 0], ["Ga", "1b", 0.5, 0.5, 0.5]]}}, "values": {"volume_Å3_per_atom": 13.9, "density_g_per_cm3": 10.2, "formation_energy_eV_per_atom": -0.262, "band_gap_eV": 0.0, "magnetic_order": "none"}, "measured": ["Measured at an unlisted temperature: a = 3.010 Å (Monatshefte für Chemie 94, 838, 1963; COD 1523920). The relaxed volume is 1.9% larger."], "notes_on_the_results": {"notes": ["Relaxed RuGa: space group Pm-3m, 2 atoms in the primitive cell, 13.90 Å³ per atom, 10.20 g/cm³", "Neighbours: Ru has 8 Ga at 2.62 Å and 6 Ru at 3.03 Å. Ga has 8 Ru at 2.62 Å and 6 Ga at 3.03 Å.", "Formation energy: −0.262 eV per atom, from hcp Ru (space group P6_3/mmc) and α-Ga (space group Cmce).", "Magnetism: no moments. No lower state came from starting with parallel or opposed spins.", "Band gap (PBE): none, so it is a metal. The density of states at the Fermi level, averaged over about 0.1 eV, is 0.97 per eV per atom."]}, "run_times": {"this_calculation": ["VASP, PBE single point, 7 runs (light settings): from 9 s (2 atoms, 1,458 k-points) to 64 s (4 atoms, 1,024 k-points, spin-polarised) on 16 vCPUs, summing to 2.8 min.", "The learned potential PET-OMat, finite-difference Hessian to precondition DFT's relaxation, 2 runs (2 atoms): 9 to 11 s each on 4 vCPUs (AMD EPYC).", "VASP, PBE relaxation, 2 runs (2 atoms, 2 steps): 18 s (4,000 k-points) and 32 s (13×13×13 k-mesh) on 16 vCPUs (AMD EPYC).", "VASP, PBE single point with band energies (2 atoms, 1,458 k-points, bands at 140 k-points): 24 s on 16 vCPUs (Intel Xeon).", "Together these used 65 vCPU-minutes."]}}